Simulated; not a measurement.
{"formula": "MnSe", "space_group": "R-3m", "property": "magnetic ground state among collinear orders", "method": {"name": "r²SCAN", "program": "dft", "known_error": "On insulators without a U in our tests, it told rightly whether a magnet has a net moment or is an antiferromagnet in 124 of 135, missed measured ordered moments by 0.4 μB on average, and gave an order to 9 of 22 that really have none. Its competing phases and elements may have used any of our builds. Put on one zero, their energies agreed within 0.13 meV per atom in nine of ten, but about one magnetic run in fifty ended in another state."}, "notes": ["The moments are spins alone, and a site's is that within a sphere whose radius is about 0.4 of its atom's shortest bond.", "A label such as Mn1 counts that element's sites, in the structure's order.", "The competing phase MnSe in space group F-43m has its ions in tetrahedra, and isn't the usual form, which is rock salt."], "caution": "Some of these results are doubtful; see the notes after them.", "values": {"magnetic_order": "antiferromagnetic", "kind_of_order_is_decided_in_this_method": true, "net_moment_μB_per_formula_unit": 0.0, "site_moments_μB": {"Mn1": [4.33, -4.33], "Mn2": [4.35, -4.35]}, "list_of_orders": [{"order": "the ground state's order (spins opposed in all of the Mn1–Mn2 pairs at 3.20 Å, 1/3 of the Mn2–Mn2 pairs at 3.86 Å, all of the Mn1–Mn2 pairs at 5.02 Å and all of the Mn2–Mn2 pairs at 5.46 Å)", "energy_meV_per_magnetic_atom": -131}, {"order": "spins opposed in all of the Mn1–Mn2 pairs at 3.20 Å, none of the Mn2–Mn2 pairs at 3.86 Å, all of the Mn1–Mn2 pairs at 5.02 Å and none of the Mn2–Mn2 pairs at 5.46 Å", "energy_meV_per_magnetic_atom": -113}, {"order": "spins opposed in all of the Mn1–Mn2 pairs at 3.20 Å, 5/9 of the Mn2–Mn2 pairs at 3.86 Å, 1/3 of the Mn1–Mn2 pairs at 5.02 Å and all of the Mn2–Mn2 pairs at 5.46 Å", "energy_meV_per_magnetic_atom": -98}, {"order": "parallel spins", "energy_meV_per_magnetic_atom": 0}]}, "structure": {"cell": {"a": 3.82, "c": 28.192}, "sites": [["Mn", "3a", 0, 0, 0], ["Mn", "6c", 0, 0, 0.1112], ["Se", "3b", 0, 0, 0.5], ["Se", "6c", 0, 0, 0.2778]], "relaxed_in": "r²SCAN", "starting_structure": "a calculated one from the Alexandria database"}, "ground_state": {"method": "r²SCAN", "program": "dft", "energy_above_hull_meV_per_atom": 23}, "notes_on_the_results": {"notes": ["By their coarse meshes of k-points, the list's energies can be several meV off.", "The crystal lies 23 meV per atom above another structure of this formula, a measured one (COD 1010117) in space group F-43m.", "Spins are opposed in all of the Mn1–Mn2 pairs at 3.14 Å and in none of the Mn1–Mn1 pairs at 3.82 Å. The spins form alternating (001) layers, 3.1 Å apart. The pairs that Se bridges at over 140° are Mn–Se–Mn at 5.41 Å (180°), all opposed.", "This is the lowest state found from 11 collinear starts. The list's distances and energies, per Mn, are from rougher runs with fewer k-points, on the structure relaxed from parallel spins. With the two compared states relaxed and with the full k-points, this state lies 145 meV per Mn below parallel spins. The list leaves out further states, from −87 up. In the list, the state at 0 is a metal.", "Without a U, the gap in r²SCAN of a compound with moments on an open d shell can be several times too narrow."]}}